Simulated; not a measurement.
{"formula": "K2Pb(OH)6", "space_group": "R-3", "property": "refractive index and optical absorption", "method": {"name": "r²SCAN by independent particles, moved to HSE06's gap, without excitons, local fields, phonons or spin–orbit coupling", "program": "dft", "known_error": "In our tests on 54 crystals with direct gaps over 1.2 eV, it missed the refractive index measured below the gap by 3% on average, while Abbe numbers were about a quarter too high, and absorption near the edge was often only half the measured."}, "notes": ["If p, d or f levels of Pb form a band edge, spin–orbit coupling mixes them, which can brighten a weak or forbidden transition, though not one that parity forbids.", "The onsets share the error of HSE06's gap. In our tests on 150 semiconductors to which it gave 1 to 4 eV, HSE06 missed the measured gap by 0.3 eV on average, and was up to about 1 eV too narrow in ionic ones.", "The remaining notes are on the crystal's structure and ground state.", "The gap in r²SCAN is typically 20 to 30% too narrow, by our tests."], "structure": {"cell": {"a": 6.641, "c": 12.839}, "sites": [["K", "6c", 0, 0, 0.2875], ["Pb", "3a", 0, 0, 0], ["O", "18f", 0.0293, 0.4472, 0.762], ["H", "18f", 0.0018, 0.449, 0.1953]], "relaxed_in": "r²SCAN", "starting_structure": "a calculated one from the Materials Project"}, "values": {"refractive_index_at_long_wavelengths": 1.7, "electronic_permittivity": 2.88, "refractive_index_at_589_nm": 1.73, "birefringence_at_long_wavelengths": 0.001, "birefringence_at_589_nm": 0.002, "abbe_number": 30, "onset_of_direct_absorption_at_1_per_μm_eV": 4.19, "onset_above_band_gap_eV": 0.39, "onset_of_direct_absorption_at_10_per_μm_eV": 4.99, "direct_absorption_at_589_nm_per_μm": 0, "efficiency_of_an_ideal_solar_cell_0.5_μm_thick_by_direct_absorption_percent": 0.0}, "ground_state": {"method": "r²SCAN", "program": "dft", "energy_above_hull_meV_per_atom": 0, "magnetic_order": "none"}, "notes_on_the_results": {"notes": ["Every transition is moved up by 0.99 eV, which makes the least direct gap 3.79 eV, as in HSE06. That is also its band gap.", "The transition across r²SCAN's least direct gap, at Γ, is forbidden or nearly so: its Kane energy 2|p|²/m is under 0.01 eV. The first transition at that point whose mean Kane energy is 1 eV or more lies 0.39 eV higher.", "Direct absorption that is under 1 per μm, but can still matter in a thick piece, begins at the least direct gap of 3.79 eV.", "The polarisations' onsets lie close together: their spread, from where one reaches 1 per μm to where all do, is 0.02 eV.", "Up to 11 eV, the mean ε₂, smoothed, has peaks of 2.0 at 5.6 eV, 1.9 at 6.9 eV and 3.0 at 9.7 eV."]}, "run_times": {"this_property": ["HSE06 single point (15 atoms, 4×4×4 k-mesh): 12 s on 16 vCPUs (AMD EPYC).", "r²SCAN single point with independent-particle optics, 2 runs (15 atoms, 5×5×5 k-mesh): 8 s (1 k-point for the optics, 23 empty bands) and 2.5 min (39 empty bands) on 4 vCPUs (AMD EPYC).", "Together these used 14 vCPU-minutes."]}}